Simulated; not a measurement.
{"formula": "MnNi6Zn2", "space_group": "Fmmm", "property": "relaxed structure and formation energy", "method": {"name": "r²SCAN", "program": "dft", "known_error": "On magnetic metals in our tests, it missed measured formation enthalpies by 0.08 eV per atom and volumes by 2% on average. Its competing phases and elements may have used any of our builds. Put on one zero, their energies agreed within 0.13 meV per atom in nine of ten, but about one magnetic run in fifty ended in another state."}, "notes": ["A learned potential took the relaxation's first steps, and DFT finished it. No distortion of lower symmetry was looked for, except any that an order of spins or orbitals brings, so the crystal may be unstable against one.", "The hull is built from a list of measured and predicted phases of these elements, in the same method. Most of those were relaxed by a learned potential and then loosely by DFT, which in a few left the potential's cell as it was.", "In our tests the cohesive energies of 22 transition metals missed by 0.4 eV per atom on average, and a compound carries its elements' errors in proportion.", "The states at the Fermi level are averaged over about 0.1 eV.", "A label such as Ni1 counts that element's sites, in the structure's order.", "The formation energy is relative to antiferromagnetic δ-Mn (lower in r²SCAN than its usual form), ferromagnetic fcc Ni and hcp Zn.", "Our list of phases has no other structure of this formula, so none was compared.", "r²SCAN can give a metal moments that are too large, or that the real one lacks, and can choose the wrong order."], "structure": {"cell": {"a": 3.633, "b": 10.298, "c": 10.9}, "sites": [["Mn", "4a", 0, 0, 0], ["Ni", "8h", 0, 0.3306, 0], ["Ni", "16m", 0, 0.1713, 0.1654], ["Zn", "8i", 0, 0, 0.3319]], "relaxed_in": "r²SCAN", "before_relaxation": {"source": "a calculated one from the Alexandria database", "space_group": "Fmmm", "cell": {"a": 3.673, "b": 10.393, "c": 10.975}, "sites": [["Mn", "4a", 0, 0, 0], ["Ni", "8h", 0, 0.3321, 0], ["Ni", "16m", 0, 0.1701, 0.1652], ["Zn", "8i", 0, 0, 0.3325]]}}, "values": {"formation_energy_eV_per_atom": -0.132, "energy_above_hull_meV_per_atom": 71, "cohesive_energy_eV_per_atom": 3.92, "band_gap_eV": 0.0, "states_at_fermi_level_per_eV_per_atom": 0.8, "unenhanced_sommerfeld_coefficient_mJ_per_K2_per_mol_of_atoms": 1.89, "density_g_per_cm3": 8.76, "volume_Å3_per_atom": 11.33, "magnetic_order": "ferromagnetic", "kind_of_order_is_decided_in_this_method": true, "net_moment_μB_per_formula_unit": 6.41, "dimensions_of_bonding": 3, "is_polar": false, "nearest_neighbours_Å": {"Ni–Ni": 2.44, "Mn–Ni": 2.52, "Ni–Zn": 2.53}, "neighbours": {"Mn": "8 Ni at 2.52 Å and 4 Zn at 2.58 Å [cuboctahedron]", "Ni1": "8 Ni (2 at 2.44, 2 at 2.46 and 4 at 2.56 Å), 2 Mn at 2.52 Å and 2 Zn at 2.53 Å [cuboctahedron]", "Ni2": "8 Ni at 2.44 to 2.59 Å, 1 Mn at 2.52 Å and 3 Zn at 2.53 Å [cuboctahedron]", "Zn": "8 Ni at 2.53 Å, 2 Zn at 2.55 Å and 2 Mn at 2.58 Å [cuboctahedron]"}, "shortest_distances_of_other_pairs_Å": {"Mn–Mn": 3.63}, "lowest_mixture_of_other_formulas": [{"formula": "MnNi3", "space_group": "Pm-3m", "share_of_atoms": 0.444, "formation_energy_eV_per_atom": -0.203, "structure_is_from": "the Materials Project"}, {"formula": "NiZn", "space_group": "P4/mmm", "share_of_atoms": 0.444, "formation_energy_eV_per_atom": -0.254, "structure_is_from": "the Materials Project"}, {"formula": "Ni", "share_of_atoms": 0.111}], "energy_above_that_mixture_meV_per_atom": 71}, "run_times": {"relaxation_and_ground_state": ["The learned potential PET-OMat, first guess at the structure, which DFT may not use (9 atoms): 8 s on 4 vCPUs (AMD EPYC).", "r²SCAN single point (9 atoms, 81 k-points, spin-polarised): 10 s on 4 vCPUs (AMD EPYC).", "r²SCAN single point, 15 runs (spin-polarised): from 7 s (18 atoms, 324 k-points, light settings) to 2.3 min (36 atoms, 160 k-points, light settings) on 16 vCPUs (AMD EPYC), summing to 9.1 min.", "r²SCAN relaxation, 4 runs (spin-polarised): from 14 s (9 atoms, 375 k-points, 6 steps) to 3.2 min (36 atoms, 300 k-points, 5 steps) on 16 vCPUs, summing to 4.5 min.", "r²SCAN single point with band energies (9 atoms, 900 k-points, bands at 373 k-points, spin-polarised): 30 s on 16 vCPUs (AMD EPYC).", "Together these used 3.8 vCPU-hours."]}}